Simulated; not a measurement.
{"formula": "LiGeBO4", "space_group": "I-4", "property": "point defect", "of": {"defect": "Mg on Li's site"}, "method": {"name": "r²SCAN supercell at one k-point, searched from several starting structures in PBEsol, corrected for its size, and set against HSE06's band edges", "program": "VASP 6.6.1, with our DFT code for the band edges and the permittivity, and pydefect 0.10.1 for the correction"}, "notes": ["Charges from +1 to −1 were calculated, in a supercell of 91 atoms whose images lie 10.1 Å apart. There, at one mean-value k-point, away from Γ, VASP relaxed ten defect structures with PBEsol, and then, with r²SCAN, the best at each charge that the defect held. A relaxation stops, often at its first step in the second functional, once it is predicted to gain under 4 meV more in the first or 8 meV in the second, and that gain is counted. One that runs out of steps may have up to 50 meV left. The size correction (after Kumagai and Oba) uses a static permittivity of 6.0 to 6.9 by axis.", "This Mg has its usual valence at a charge of +1, so at −1 the last electrons may be trapped on the host's atoms beside it, or lie in its own 3s shell. Only the nearest neighbours are listed, so longer bonds may be left out. HSE06 often makes so wide a gap too narrow, by a few tenths of an eV or, in the widest, by over 2 eV, so levels may lie further from one edge or both than is given, and one just inside the true gap may be missed. The edges' error also passes into the formation energies of charged states, and of those with a shallow or localised carrier.", "The remaining notes are on the crystal's structure and ground state.", "The gap in r²SCAN is typically 20 to 30% too narrow, by our tests."], "structure": {"cell": {"a": 4.496, "c": 6.909}, "sites": [["Li", "2a", 0, 0, 0], ["Ge", "2b", 0, 0, 0.5], ["B", "2c", 0, 0.5, 0.25], ["O", "8g", 0.1706, 0.287, 0.3679]], "relaxed_in": "r²SCAN", "starting_structure": "a measured one from the Crystallography Open Database"}, "values": {"host_band_gap_eV": 6.79, "stable_charges": [1, -1], "transition_levels": [{"charges": "+1/-1", "above_valence_band_eV": 5.29, "below_conduction_band_eV": 1.5}], "formation_energy_with_fermi_level_at_valence_band_top_eV": {"+1": -3.18, "0": 2.79, "-1": 7.39}, "formation_energy_with_fermi_level_in_mid_gap_eV": 0.21, "growth_for_these_energies": {"favours_the_defect": "most", "chemical_potentials_from_elements_at_0_K_eV": {"Mg": -3.57, "Li": -2.46}, "in_equilibrium_with": ["elemental Ge", "solid Mg₂B₂O₅ from the Materials Project", "solid MgGeO₃ from the Materials Project", "solid MgGe(BO₃)₂ from Alexandria"]}}, "ground_state": {"method": "r²SCAN", "program": "our DFT code", "energy_above_hull_meV_per_atom": 0, "magnetic_order": "none"}, "notes_on_the_results": {"notes": ["Aligned by the mean electrostatic potential, HSE06's valence-band top lies 0.88 eV below r²SCAN's, and its conduction-band bottom 0.38 eV above r²SCAN's, whose gap is 5.52 eV with the supercell's settings. Unless it is said below, a deep level stays put while those edges move, so its depth changes by that edge's shift.", "The level (+1/−1) takes more than one electron at once (negative U), and there the charge 0 lies 0.69 eV higher.", "At a charge of +1, it has 4 O at 1.98 Å, where Li had 4 O at 1.99 Å. At a charge of −1, it has 4 O at 1.92 to 2.10 Å, where Li had 4 O at 1.99 Å, and one O atom has moved 1.1 Å off its site.", "At a charge of −1 the extra electrons spread widely from each of the search's usual starting structures that settled in PBEsol, whose conduction band lies too low. So three distorted starting structures were relaxed again at a k-point where that band lies 0.58 eV higher. The lowest structure that kept those electrons localised was relaxed in r²SCAN at the usual k-point, and kept them there too.", "O₂ is taken as no richer than at 1000 K and 1 bar, and all else is at 0 K. With the Fermi level less than 3.18 eV above the valence-band top its energy is below zero, so it would form until it had pushed the Fermi level back."], "on_the_method": {"known_error": "Twenty donors' levels were 0.15 eV from measured ones on average, but the seven deeper than 0.1 eV were 0.4 off and the worst 1.4; formation energies were 0.5 eV off for Schottky and Frenkel pairs, nearly all in halides, and a like calculation of neutral oxygen vacancies was 0.8 eV off."}}, "run_times": {"this_property": ["Our DFT code, r²SCAN single point (7 atoms, 5×5×5 k-mesh): 3 s on 4 vCPUs (AMD EPYC 9R45).", "Our DFT code, HSE06 single point with band energies (7 atoms, 75 k-points, bands at 3 k-points): 15 s on 16 vCPUs (AMD EPYC).", "Our DFT code, r²SCAN single point with band energies (7 atoms, 245 k-points, bands at 4 k-points): 6 s on 4 vCPUs (AMD EPYC).", "Our DFT code, r²SCAN DFPT Γ-point phonons, permittivity and Born charges with their ground state (7 atoms, 5×5×5 k-mesh, further k-points of its own for the field's response): 13 s on 4 vCPUs (AMD EPYC 9R45).", "pydefect, finite-size charge corrections, 10 runs: 2 s each on 4 vCPUs (Intel Xeon), summing to 20 s.", "Its runs, timed or not, include those on the perfect crystal, and any on an element, but not those behind its hull of competing phases."]}}